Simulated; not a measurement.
{"formula": "BaScF5", "space_group": "Immm", "property": "relaxed structure and formation energy", "method": {"name": "r²SCAN", "program": "dft", "known_error": "On oxides and halides in our tests, it missed measured formation enthalpies by 0.07 eV per atom and volumes by 1% on average. Its competing phases and elements may have used any of our builds. Put on one zero, their energies agreed within 0.13 meV per atom in nine of ten, but about one magnetic run in fifty ended in another state."}, "notes": ["A learned potential took the relaxation's first steps, and DFT finished it. No distortion of lower symmetry was looked for, except any that an order of spins or orbitals brings, so the crystal may be unstable against one.", "The hull is built from a list of measured and predicted phases of these elements, in the same method. Most of those were relaxed by a learned potential and then loosely by DFT, which in a few left the potential's cell as it was.", "In our tests the cohesive energies of 22 transition metals missed by 0.4 eV per atom on average, and a compound carries its elements' errors in proportion.", "A label such as F1 counts that element's sites, in the structure's order.", "The formation energy is relative to bcc Ba, hcp Sc (ferromagnetic in r²SCAN, unlike the real metal; the moments lower that metal by about 40 meV per Sc atom) and F₂ molecules.", "The gap of a halide in r²SCAN is typically 25 to 35% too narrow, by our tests."], "caution": "Some of these results are doubtful; see the notes after them.", "values": {"formation_energy_eV_per_atom": -4.191, "energy_above_hull_meV_per_atom": 84, "cohesive_energy_eV_per_atom": 5.69, "band_gap_eV": 7.22, "gap_is_direct": false, "least_direct_gap_eV": 7.27, "density_g_per_cm3": 3.39, "volume_Å3_per_atom": 19.42, "magnetic_order": "none", "dimensions_of_bonding": 3, "is_polar": false, "nearest_neighbours_Å": {"Sc–F": 1.97, "Ba–F": 2.54}, "neighbours": {"Ba": "6 F (2 at 2.54 and 4 at 2.62 Å) [BaF₆ octahedron, angles 75 to 105°]", "Sc": "6 F (2 at 1.97, 2 at 2.03 and 2 at 2.08 Å) [ScF₆ octahedron]", "F1": "2 Sc at 2.08 Å (180° apart)", "F2": "1 Sc at 2.03 Å and 2 Ba at 2.62 Å", "F3": "1 Sc at 1.97 Å and 1 Ba at 2.54 Å"}, "lowest_mixture_of_other_formulas": [{"formula": "Ba3Sc2F12", "space_group": "P4/mbm", "share_of_atoms": 0.809, "formation_energy_eV_per_atom": -4.279, "structure_is_by_analogy": true}, {"formula": "ScF3", "space_group": "Pm-3m", "share_of_atoms": 0.191, "formation_energy_eV_per_atom": -4.256, "structure_is_from": "the Materials Project"}], "energy_above_that_mixture_meV_per_atom": 84}, "structure": {"cell": {"a": 4.168, "b": 7.228, "c": 9.025}, "sites": [["Ba", "2a", 0, 0, 0], ["Sc", "2c", 0.5, 0.5, 0], ["F", "2d", 0.5, 0, 0.5], ["F", "4h", 0, 0.2807, 0.5], ["F", "4i", 0, 0, 0.2812]], "relaxed_in": "r²SCAN", "before_relaxation": {"source": "a calculated one from the Alexandria database", "space_group": "Immm", "cell": {"a": 4.213, "b": 7.333, "c": 9.097}, "sites": [["Ba", "2a", 0, 0, 0], ["Sc", "2c", 0.5, 0.5, 0], ["F", "2d", 0.5, 0, 0.5], ["F", "4h", 0, 0.2801, 0.5], ["F", "4i", 0, 0, 0.2816]]}}, "notes_on_the_results": {"notes": ["Through its 6 F, Ba shares edges with 2 Ba, and corners with 6 Sc. Through its 6 F, Sc shares corners with 6 Ba and 2 Sc (Sc–F–Sc 180°).", "Another structure of this formula, one built by analogy with a form of BaYF₅, in space group C2/c, lies 52 meV per atom below the crystal. That structure has a formation energy of −4.242 eV per atom and 13.6 Å³ per atom, and is listed with 14 atoms in its primitive cell. On its own mesh of k-points, that structure's gap is 6.6 eV in r²SCAN.", "No moments survive from a start with parallel spins.", "The band gap is indirect, from a point near k = (0.6, 0, 0) to the zone-boundary point k = (0, 0, 1). The least direct gap lies at the zone-boundary point k = (0, 0, 1). Here k is in the reciprocal axes of the conventional cell."]}, "run_times": {"relaxation_and_ground_state": ["The learned potential PET-MAD, first guess at the structure, which DFT may not use (7 atoms): 9 s on 4 vCPUs (AMD EPYC).", "r²SCAN single point, 2 runs (7 atoms): 7 s (80 k-points, spin-polarised) and 11 s (288 k-points) on 4 vCPUs (AMD EPYC).", "r²SCAN relaxation (7 atoms, 80 k-points, 4 steps): 10 s on 4 vCPUs (AMD EPYC).", "r²SCAN single point with band energies, 2 runs (7 atoms, 80 k-points): 8 s (bands at 54 k-points) and 13 s (bands at 77 k-points) on 4 vCPUs (AMD EPYC).", "Together these used 3.9 vCPU-minutes."]}}